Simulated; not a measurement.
{"material": "3 layers of WS₂, stacked as AbA BcB CbC", "series": ["3 layers of WS₂: the stacking changes"], "method": "Plane-wave PAW DFT in VASP, with static nuclei and a dipole correction, for a free-standing stack. It's relaxed in r²SCAN+rVV10 at 380 eV and 12×12 k-points, and again in each of rev-vdW-DF2, optB86b-vdW and LDA, on that method's own lattice. The lattice is the lone layer's. HSE06-D3(BJ) gives single points on the r²SCAN+rVV10 structures, at 350 eV and 9×9 k-points. Levels are generalised Kohn–Sham ones, on the mesh and the lines of symmetry, or for HSE06 on its mesh and at the main method's edges and valleys. Spin–orbit coupling is left out unless it's named, and starts with spin were tried in r²SCAN+rVV10. Each layer's type of structure is assumed, and it may never have been made in that form. The stacking is chosen, and keeps its threefold symmetry. It needn't be the lowest. The FFT grids are set by hand, so that compared runs share them, and VASP warns wherever one is under its accurate size.", "definitions": "A stacking's letters are its planes' sites from the bottom, with capitals for the anions and a space between layers. Two layers are parallel if the sites run the same way from the first plane of each to its second. The binding energy is against the layers alone on the same lattice, per area of one interface, and a spacing is between the facing planes of atoms. The potential's step is the electrostatic potential in the vacuum above less that below, and so is positive where the dipole points up. An electron's vacuum level is that much higher below than above. The polarisation is the dipole per area, which is ε₀ times the step. The moved electrons are those that cross the middle of a gap as the layers are put together.", "known_errors": ["Against measurements, r²SCAN+rVV10's mean absolute error, as a share of their mean, is 16% for the steps of BN's and four dichalcogenides' parallel stacks of 2 to 6 layers (chiefly Wang et al., arXiv:2108.07659, and Cao et al., arXiv:2407.20303; 14 values, mostly too low; 18% in changes between like cases, with 13 of 16 the right way; mark met); 0.3% for hexagonal layers' lattice constants, against their bulk crystals' (11 values, mostly too high; 2.2% in changes between like cases, with 53 of 53 the right way; mark met); 1.6% for the distances between layers' middles, against their bulk crystals' (13 values, mostly too high; 3.4% in changes between like cases, with 67 of 67 the right way; mark met). The marks are our own, and were set beforehand.", "r²SCAN+rVV10's steps are 10% off measured ones in bilayers and 20% in thicker stacks, for BN and dichalcogenides. It puts MoS₂'s above those of WS₂, MoSe₂ and WSe₂, where the one study of all four puts it lowest.", "The LDA has no long-range dispersion. Its binding energies in an early sample of bilayers differ from r²SCAN+rVV10's by 34% (144 cases, mostly below, and 50% at worst).", "Band edges and gaps weren't checked against measurements. These methods' gaps, HSE06's included, are usually under a free layer's quasiparticle gap."], "layers": [{"layer": "WS₂", "structure": "trigonal prismatic (H)", "r²SCAN+rVV10": {"own_lattice_constant_A": 3.173, "strain_percent": 0.0, "size_of_its_own_step_V": 0.0}}], "each_layer_against_the_one_below": ["parallel", "antiparallel"], "lattice_constant_A": {"r²SCAN+rVV10": 3.173, "rev-vdW-DF2": 3.17, "optB86b-vdW": 3.168, "LDA": 3.131}, "binding_energy_meV_per_A2": {"r²SCAN+rVV10": 22.23, "LDA": 12.42}, "spacings_from_the_bottom_A": {"r²SCAN+rVV10": [3.127, 3.134], "rev-vdW-DF2": [3.051, 3.056], "optB86b-vdW": [3.069, 3.076], "LDA": [2.939, 2.944]}, "potential's_step_mV": {"r²SCAN+rVV10": -54.2, "rev-vdW-DF2": -61.1, "optB86b-vdW": -57.3, "LDA": -79.4, "HSE06-D3(BJ)": -48.8}, "methods_agree_on_its_sign": "yes", "polarisation_pC_per_m": {"r²SCAN+rVV10": -0.48, "rev-vdW-DF2": -0.541, "optB86b-vdW": -0.507, "LDA": -0.703, "HSE06-D3(BJ)": -0.432}, "rise_of_the_mean_potential_at_the_atoms_from_each_layer_to_the_next_mV": {"r²SCAN+rVV10": [-47.2, -7.2], "rev-vdW-DF2": [-52.5, -8.7], "rev-vdW-DF2 with spin–orbit coupling": [-52.0, -8.9], "optB86b-vdW": [-49.6, -7.8], "LDA": [-66.5, -13.0], "HSE06": [-42.7, -6.2]}, "electrons_moved_up_across_each_gap_1e12_per_cm2": {"r²SCAN+rVV10": [1.62, 0.05]}, "gap_eV": {"r²SCAN+rVV10": 1.372, "rev-vdW-DF2": 1.204, "rev-vdW-DF2 with spin–orbit coupling": 1.097, "optB86b-vdW": 1.236, "LDA": 1.094, "HSE06": 1.767}, "valence_and_conduction_edges_against_the_vacuum_above_eV": {"r²SCAN+rVV10": [-5.414, -4.042], "rev-vdW-DF2": [-5.447, -4.243], "rev-vdW-DF2 with spin–orbit coupling": [-5.44, -4.343], "optB86b-vdW": [-5.417, -4.181], "LDA": [-5.376, -4.281], "HSE06": [-5.619, -3.852]}, "their_places": {"r²SCAN+rVV10": ["Γ, with 19%, 59% and 22% on the layers from the bottom", "K, with 100%, 0% and 0% on the layers from the bottom"], "rev-vdW-DF2 with spin–orbit coupling": ["Γ, with 18%, 59% and 22% on the layers from the bottom", "0.53 of the way from Γ to K, with 45%, 45% and 10% on the layers from the bottom"], "HSE06": ["Γ, with 20%, 58% and 22% on the layers from the bottom", "K, with 100%, 0% and 0% on the layers from the bottom"]}, "r²SCAN+rVV10_structure": {"cell_A": [[2.7482, -1.5867, 0.0], [2.7482, 1.5867, 0.0], [0.0, 0.0, 30.0]], "fractional_positions": {"S": "0.0000 0.0000 0.2392; 0.0000 0.0000 0.3435; 0.3333 0.3333 0.4478; 0.3333 0.3333 0.5521; 0.6667 0.6667 0.6566; 0.6667 0.6667 0.7609", "W": "0.3333 0.3333 0.2914; 0.6667 0.6667 0.4999; 0.3333 0.3333 0.7087"}}, "run_times": ["r²SCAN+rVV10 relaxation in VASP, 3 runs (3 atoms): 62 to 94 s each on 8 vCPUs (AMD EPYC).", "r²SCAN+rVV10 relaxation in VASP (9 atoms): 448 s on 16 vCPUs (AMD EPYC).", "r²SCAN+rVV10 single point and bands in VASP (9 atoms): 273 s on 16 vCPUs (Intel Xeon).", "rev-vdW-DF2 relaxation in VASP, 3 runs (3 to 9 atoms): 38 to 152 s each on 8 vCPUs (AMD EPYC).", "rev-vdW-DF2 single point and bands in VASP (9 atoms): 155 s on 16 vCPUs (AMD EPYC).", "rev-vdW-DF2 single point and bands with spin–orbit coupling in VASP (9 atoms): 357 s on 32 vCPUs (AMD EPYC).", "optB86b-vdW relaxation in VASP, 3 runs (3 to 9 atoms): 39 to 265 s each on 8 vCPUs (AMD EPYC).", "optB86b-vdW single point and bands in VASP (9 atoms): 111 s on 16 vCPUs (AMD EPYC).", "LDA relaxation in VASP, 3 runs (3 to 9 atoms): 26 to 209 s each on 8 vCPUs (AMD EPYC, Intel Xeon).", "LDA single point and bands in VASP (9 atoms): 113 s on 16 vCPUs (AMD EPYC).", "r²SCAN+rVV10 single points with spin in VASP (9 atoms): 406 s on 16 vCPUs (AMD EPYC).", "r²SCAN+rVV10 single points of the layers, together and alone, in VASP (9 atoms): 306 s on 16 vCPUs (Intel Xeon).", "HSE06-D3(BJ) single point in VASP (9 atoms): 3,210 s on 32 vCPUs (AMD EPYC)."]}